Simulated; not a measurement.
{"formula": "NbCoRhPt", "space_group": "Pmmm", "property": "Bader charges", "method": {"name": "r²SCAN, with Bader's analysis of the density", "program": "our DFT code", "known_error": "In our tests on over 100 crystals, our DFT code's and VASP's mean charges of an element differed by 0.01 e in the median, and by about 0.3 e at most, in perchlorates, where our DFT code's match a calculation with all the electrons."}, "notes": ["A Bader charge is not an oxidation state: in a salt it's usually smaller, and in an alloy it also counts how the atoms share the space.", "Our own script averages the atoms' charges, and gives any maximum of the density on a bond between two like atoms of a non-metal or metalloid to those atoms.", "Electrons between the atoms, as in an electride, count as an atom's unless the density has a maximum there.", "The values leave out spin–orbit coupling.", "The remaining notes are on the crystal's structure and ground state.", "r²SCAN puts the magnetic metals Cr, Fe and Co too low in energy beside many of their compounds, so one that has been made can seem unstable, most of all where that element is among its competing phases.", "r²SCAN can give a metal moments that are too large, or that the real one lacks, and can choose the wrong order."], "values": {"mean_charges_e": {"Nb": 1.49, "Co": 0.11, "Rh": -0.56, "Pt": -1.04}, "mean_basin_volumes_Å3": {"Nb": 12.0, "Co": 11.2, "Rh": 15.5, "Pt": 18.1}}, "structure": {"cell": {"a": 3.796, "b": 3.819, "c": 3.921}, "sites": [["Nb", "1a", 0, 0, 0], ["Co", "1d", 0.5, 0, 0.5], ["Rh", "1f", 0.5, 0.5, 0], ["Pt", "1g", 0, 0.5, 0.5]], "relaxed_in": "r²SCAN", "starting_structure": "a calculated one from the Alexandria database"}, "ground_state": {"method": "r²SCAN", "program": "our DFT code", "energy_above_hull_meV_per_atom": 12, "magnetic_order": "antiferromagnetic"}, "run_times": {"this_property": ["Our DFT code, r²SCAN single point with Bader charges (8 atoms, 800 k-points, spin-polarised): 50 s on 16 vCPUs (AMD EPYC)."]}}